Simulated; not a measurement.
{"formula": "ZrAu9", "space_group": "C2/m", "property": "optical response and colour of a metal", "method": {"name": "r²SCAN", "program": "dft", "known_error": "In our tests on 21 metals, its reflectance near 633 nm missed the measured one by 4 percentage points in the median, but by 19 to 28 in copper, TiN and AuAl₂, and in an earlier test by 38 in VN."}, "notes": ["The spectrum is that of independent particles, without local fields or spin–orbit coupling. The free electrons' damping isn't calculated, but taken as 0.1 eV. The transitions between bands are smeared by 0.1 eV, and their lifetimes, which would smooth peaks and dips, are left out.", "A reflectance is a flat surface's at normal incidence, and the colour is that of its mirror reflection in daylight. They and ε are means over polarisations. The film is free-standing and has that mean ε, and the sunlight is AM1.5G. The sphere is far smaller than the wavelength, and a value for a range is a mean over photon energy.", "r²SCAN puts the filled d bands of Au too high, so any transitions from them begin too low, in a true metal by some tenths of an eV.", "The lowest plasmon is taken as the first energy at which ε₁ rises through zero with an ε₂ under 2, or under 5 if that zero is sharp."], "structure": {"cell": {"a": 9.242, "b": 4.128, "c": 9.364, "beta": 91.85}, "sites": [["Zr", "2a", 0, 0, 0], ["Au", "2d", 0, 0.5, 0.5], ["Au", "4i", 0.0999, 0, 0.2998], ["Au", "4i", 0.2022, 0, 0.599], ["Au", "4i", 0.298, 0, 0.9022], ["Au", "4i", 0.4065, 0, 0.2002]], "relaxed_in": "r²SCAN", "starting_structure": "a calculated one, made by putting other elements into a structure from the Materials Project or the Crystallography Open Database and relaxing it with the learned potential PET-OMat"}, "values": {"unscreened_plasma_energy_of_free_electrons_eV": 4.41, "least_unscreened_plasma_energy_over_polarisations_eV": 3.97, "polarisation_of_plasmon_and_onset": "in the direction in which the crystal conducts best", "lowest_plasmon_eV": null, "interband_onset_eV": null, "reflectance_percent": {"450 nm": 58, "550 nm": 58, "633 nm": 61, "650 nm": 62}, "permittivity_at_633_nm": {"ε1": -6.0, "ε2": 21}, "interband_ε2": {"0.5 eV": 63, "0.75 eV": 50, "1 eV": 47, "1.25 eV": 38, "1.5 eV": 31, "2 eV": 20, "3 eV": 13, "5 eV": 7.0}, "plasmonic_quality_−ε1/ε2_at_633_nm": 0.29, "colour_CIELAB": {"L*": 81, "a*": 1, "b*": 1, "C*": 2}, "sunlight_absorbed_by_an_opaque_piece_percent": 37, "daylight_through_a_10_nm_film_percent": 22, "width_of_hyperbolic_range_eV": 0.0, "absorption_of_a_small_sphere_in_water_um2_per_um3": {"400 to 700 nm": 16, "700 to 1350 nm": 4.2}, "mean_interband_ε2_from_800_to_2500_nm": 44}, "ground_state": {"method": "r²SCAN", "program": "dft", "energy_above_hull_meV_per_atom": 23, "magnetic_order": "none"}, "notes_on_the_results": {"notes": ["The free electrons' plasma energy is 4.41 eV (4.7 at 16° from a, 4.5 along b and 4.0 at 18° from c). The plasmon is given for light polarised in the direction in which the crystal conducts best. That polarisation's ε₁ first rises through zero at 1.17 eV, but with an ε₂ of 31 that is too damped to count as a plasmon. That polarisation has no plasmon up to 23 eV.", "For light polarised in the direction in which the crystal conducts best, the ε₂ of the transitions between bands is already over 1 at 0.3 eV, the lowest energy that is looked at, so no onset is given.", "At 633 nm, depending on the polarisation, the reflectance runs from 57 to 64%, a contrast of 7 points.", "The absorption of a small sphere of it in water has no strong, clear peak between 0.5 and 5 eV, but rises to 69 μm² per μm³ by 5 eV. The sphere's plasmon needs ε₁ near −3.5 and a small ε₂.", "From 0.61 eV to 0.90 eV, ε₁ is negative for one polarisation and positive for another, and that is the widest of several such stretches. But to count as hyperbolic it has to be larger in size than ε₂ in both, and no such range is 0.05 eV wide. Within that stretch it comes nearest at 0.73 eV, where ε is −26 + 43i at 34° from a and 13 + 62i at 36° from c."]}, "run_times": {"this_property": ["r²SCAN single point with independent-particle optics (10 atoms, 384 k-points, 192-point k-mesh for the optics, 151 bands, k·p interpolation between the k-points): 50 s on 16 vCPUs (AMD EPYC)."]}}